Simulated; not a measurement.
{"formula": "LaScTe3", "space_group": "Pnma", "property": "orbital make-up of the electronic states", "method": {"name": "r²SCAN+rVV10, with Löwdin's projections of the states", "program": "our DFT code", "known_error": "In our tests on 61 crystals, our DFT code and VASP agreed within 0.05 eV on a centre and 1 point on a share nine times in ten, but another choice of orbitals often changes a share by 10 to 60% of itself, and typically moves a centre by 0.1 eV, or by 0.3 for an early metal's d and 0.7 for a metal's p."}, "notes": ["Our DFT code projects the states on free atoms' orbitals, made orthogonal by Löwdin's method, and our own script averages over energy, so counts and shares are approximate.", "A shell's centre is the mean energy of the middle 80% of its filled states, over all its element's atoms, and its marks are the means around their 10% and 90% points. Its count includes its share of the bonds, so a formally empty shell has one too.", "Energies are from the valence-band top, and states are counted down to −12 eV, or −17 for La 5d, Sc 3d, Te 5s and Te 5p. A shell may have gaps between its marks, so its centre is a mean and needn't be a level. Weight in a distant band can pull a mark far out, and the centre too.", "The shares of the highest filled and the lowest empty state are means over any states that are degenerate with them. Those within 0.3 eV can differ, since a flatter band nearby can outweigh that state.", "The rest of the states lies in shells that aren't named, such as most elements' outer s, or in no orbital, as between the atoms. Most metals' empty p shells aren't projected on, so their neighbours' counts and shares take in part of that weight.", "The d shells of La and Sc are wide enough to take in part of the neighbours' states, so their weight in the filled states can be too high.", "The f shell of La is empty in the free atom, so its count is mixed in from other states, and its weight in the filled states depends much on the projection.", "r²SCAN puts the empty f levels of La too low, so their share of the lowest empty states can be too high.", "These states are calculated without spin–orbit coupling, which would split Te 5p, and could mix or swap the make-up of the band edges."], "caution": "The crystal's structure or ground state is in some doubt; see the notes after the results.", "values": {"filled_shells": {"La 5d": {"electrons_per_atom": 1.8, "centre_eV": null, "lower_mark_eV": null, "upper_mark_eV": -1.6}, "La 4f": {"electrons_per_atom": 0.2, "centre_eV": -1.89, "lower_mark_eV": -4.3, "upper_mark_eV": -0.7}, "Sc 3d": {"electrons_per_atom": 1.7, "centre_eV": -2.67, "lower_mark_eV": null, "upper_mark_eV": -1.1}, "Te 5s": {"electrons_per_atom": 1.7, "centre_eV": -11.17, "lower_mark_eV": -11.8, "upper_mark_eV": -10.0}, "Te 5p": {"electrons_per_atom": 4.6, "centre_eV": -2.79, "lower_mark_eV": -4.4, "upper_mark_eV": -1.2}}, "shares_within_0.3_eV_of_the_valence_band_top_percent": {"Te 5p": 77, "Sc 3d": 10, "La 5d": 5, "La 4f": 4, "Te 5s": 1, "the rest": 4}, "shares_within_0.3_eV_of_the_conduction_band_bottom_percent": {"Sc 3d": 41, "La 5d": 33, "Te 5p": 12, "La 4f": 5, "Te 5s": 1, "the rest": 8}, "shares_of_the_highest_filled_state_percent": {"Te 5p": 52, "Sc 3d": 22, "La 5d": 17, "La 4f": 3, "Te 5s": 1, "the rest": 5}, "shares_of_the_lowest_empty_state_percent": {"Sc 3d": 31, "La 5d": 29, "Te 5p": 26, "La 4f": 3, "Te 5s": 2, "the rest": 9}}, "structure": {"cell": {"a": 9.095, "b": 4.366, "c": 15.2}, "sites": [["La", "4c", 0.0909, 0.25, 0.1729], ["Sc", "4c", 0.3429, 0.25, 0.9503], ["Te", "4c", 0.1888, 0.25, 0.7866], ["Te", "4c", 0.3452, 0.25, 0.5126], ["Te", "4c", 0.4772, 0.25, 0.1184]], "relaxed_in": "r²SCAN+rVV10", "starting_structure": "a calculated one from the Alexandria database"}, "ground_state": {"method": "r²SCAN+rVV10", "program": "our DFT code", "energy_above_hull_meV_per_atom": 28, "magnetic_order": "none"}, "notes_on_the_results": {"notes": ["Part of La 5d lies far down, among the s bands, which pull its lower mark down to −9.5 eV, and can pull its centre too, which comes out at −3.37 eV, so neither is given as a value.", "Part of Sc 3d lies far down, among the s bands, which pull its lower mark down to −7.4 eV, so that isn't given as a value.", "The remaining notes are on the crystal's structure and ground state.", "Another structure of this formula, one built by analogy with a form of LaScO₃, in space group Pnma too but with its atoms arranged differently, lies 26 meV per atom below the crystal.", "In r²SCAN+rVV10, a gap as narrow as this crystal's is often half the real one, or less.", "Spin–orbit coupling takes the ground state's density of states at the Fermi level from 0.00 to 0.03 per eV per atom."]}, "run_times": {"this_property": ["Our DFT code, r²SCAN+rVV10 single point with density of states (20 atoms, 84 k-points, 312-point k-mesh for the density of states): 79 s on 16 vCPUs (AMD EPYC)."]}}